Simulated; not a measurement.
{"formula": "Mg2BrCl3", "space_group": "R-3m", "property": "point defect", "of": {"defect": "Al on Mg's site", "site": ["Mg", "9e", 0.5, 0, 0]}, "method": {"name": "DD-RSH-CAM supercell at one k-point, with the atoms held where r²SCAN+rVV10 left them after a search in PBEsol, and corrected for its size", "program": "VASP 6.6.1, with our DFT code for the band gap and the permittivities, and pydefect 0.10.1 for the correction", "known_error": "Seventeen donors' levels were 0.19 eV from measured ones on average, but the six deeper than 0.1 eV were 0.4 off and the worst 1.7."}, "notes": ["Charges from +1 to −1 were calculated, in a supercell of 48 atoms whose images lie 10.4 Å apart. There, at one mean-value k-point, away from Γ, VASP relaxed twelve defect structures with PBEsol, and then, with r²SCAN+rVV10, the best at each charge that the defect held. A relaxation stops, often at its first step in the second functional, once it is predicted to gain under 4 meV more in the first or 8 meV in the second, and that gain is counted. One that runs out of steps may have up to 50 meV left. The size correction (after Kumagai and Oba) uses a static permittivity of 3.5 to 6.3 by axis. Of two sites it is on the one that is lowest at a charge of +1, by 0.10 eV in PBEsol. Its other charges were started only there, and on another site its levels may differ.", "Only the nearest neighbours are listed, so longer bonds may be left out.", "The remaining notes are on the crystal's structure and ground state.", "The gap of a halide in r²SCAN+rVV10 is typically 25 to 35% too narrow, by our tests."], "values": {"host_band_gap_eV": 8.42, "stable_charges": [1, -1], "further_charges_may_be_stable": true, "transition_levels": [{"charges": "+1/-1", "above_valence_band_eV": 6.0, "below_conduction_band_eV": 2.42}]}, "structure": {"cell": {"a": 7.346, "c": 18.01}, "sites": [["Mg", "3a", 0, 0, 0], ["Mg", "9e", 0.5, 0, 0], ["Br", "6c", 0, 0, 0.2459], ["Cl", "18h", 0.1657, 0.8343, 0.5921]], "relaxed_in": "r²SCAN+rVV10", "starting_structure": "a calculated one from the Alexandria database"}, "ground_state": {"method": "r²SCAN+rVV10", "program": "our DFT code", "energy_above_hull_meV_per_atom": 5, "magnetic_order": "none"}, "notes_on_the_results": {"notes": ["VASP then ran DD-RSH-CAM on three of the defect's structures and on the perfect cell, with the atoms held. Those are the states that were stable in r²SCAN or might become so, and the hybrid hasn't tested any other charge. The valence-band top is the perfect cell's highest level, moved by r²SCAN's step from its k-point to the true top, and the gap of 8.4 eV is DD-RSH-CAM's by our DFT code. DD-RSH-CAM's share of exact exchange falls from 100% at short range to 35% at long range, which is the inverse of the crystal's electronic permittivity, and is half way between at 0.4 Å.", "As the Fermi level rises through the gap, the defect's charge goes from +1 to −1. (+1/−1) lies 6.00 eV above the valence-band top and 2.42 eV below the conduction-band bottom. It takes more than one electron at once, but there the charge 0 lies 0.10 eV higher, so near that a negative U isn't shown.", "Counting from the valence-band top, the study from r²SCAN+rVV10's energies, in HSE06's gap of 6.5 eV, has (+1/0) at 4.89 eV; (0/−1) at 5.01 eV. That puts (+1/0) 1.63 eV and (0/−1) 1.51 eV below HSE06's conduction-band bottom.", "At a charge of +1, it has 4 Cl at 2.34 Å and 2 Br at 2.50 Å, where Mg had 4 Cl at 2.50 Å and 2 Br at 2.64 Å. At a charge of −1, it has 4 Cl at 2.81 Å and 2 Br at 2.93 Å, where Mg had 4 Cl at 2.50 Å and 2 Br at 2.64 Å."]}, "run_times": {"this_property": ["Our DFT code, r²SCAN DFPT permittivity and Born charges with their ground state (12 atoms, 3×3×3 k-mesh, further k-points of its own for the field's response): 24 s on 4 vCPUs (Intel Xeon).", "Our DFT code, RPA@r²SCAN dielectric matrix at one q-point with its ground state (12 atoms, 4 k-points, 1,170 empty bands, 150 eV screening cutoff): 26 s on 16 vCPUs (Intel Xeon).", "Our DFT code, DD-RSH-CAM single point (12 atoms, 25 k-points): 38 s on 16 vCPUs (Intel Xeon).", "Our DFT code, r²SCAN single point, 2 runs (12 atoms): 6 s (3×3×3 k-mesh) and 7 s (5×5×5 k-mesh) on 4 vCPUs.", "Our DFT code, r²SCAN single point with band energies, 3 runs (12 atoms): from 6 s (3×3×3 k-mesh, bands at 3 k-points) to 8 s (4×4×4 k-mesh, bands at 4 k-points) on 4 vCPUs, summing to 22 s.", "Our DFT code, HSE06 single point (12 atoms, 25 k-points): 17 s on 16 vCPUs (Intel Xeon).", "Our DFT code, r²SCAN DFPT Γ-point phonons, permittivity and Born charges with their ground state (12 atoms, 3×3×3 k-mesh, further k-points of its own for the field's response): 21 s on 16 vCPUs (Intel Xeon).", "pydefect, finite-size charge corrections, 13 runs: 2 to 3 s each on 4 vCPUs, summing to 28 s.", "Its runs, timed or not, include those on the perfect crystal, and the semilocal search for the defect's structures."]}}